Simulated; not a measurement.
{"formula": "Na2LuMoO4(PO4)", "space_group": "Ibca", "property": "point defect", "of": {"defect": "Mg on Lu's site"}, "method": {"name": "DD-RSH-CAM supercell at one k-point, with the atoms held where r²SCAN left them after a search in PBEsol, and corrected for its size", "program": "VASP 6.6.1, with our DFT code for the band gap and the permittivities, and pydefect 0.10.1 for the correction", "known_error": "Four deep acceptors' levels were 0.4 to 1.2 eV deeper than measured."}, "notes": ["Charges from +1 to −1 were calculated, in a supercell of 104 atoms whose images lie 11.3 Å apart. There, at one mean-value k-point, away from Γ, VASP relaxed nine defect structures with PBEsol, and then, with r²SCAN, the best at each charge that the defect held. A relaxation stops, often at its first step in the second functional, once it is predicted to gain under 4 meV more in the first or 8 meV in the second, and that gain is counted. One that runs out of steps may have up to 50 meV left. The size correction (after Kumagai and Oba) uses a static permittivity of 6 to 26 by axis.", "VASP then ran DD-RSH-CAM on three of the defect's structures and on the perfect cell, with the atoms held. Those are the states that were stable in r²SCAN or might become so, and the hybrid hasn't tested any other charge. The valence-band top is the perfect cell's highest level, moved by r²SCAN's step from its k-point to the true top, and the gap of 8.2 eV is DD-RSH-CAM's by our DFT code. DD-RSH-CAM's share of exact exchange falls from 100% at short range to 36% at long range, which is the inverse of the crystal's electronic permittivity, and is half way between at 0.4 Å. Where a band edge is made of d levels whose shell isn't full, DD-RSH-CAM's gap can be far too wide: by 1 to 3 eV in the monoxides from MnO to NiO (Liu et al., 2020, J. Phys.: Condens. Matter 32, 015502). In our tests it is 0.7 eV too wide in TiO₂, whose shell is empty, and in LiCoO₂, whose cobalt has no moment, it is 6.5 eV where HSE06 gives 4.2.", "Only the nearest neighbours are listed, so longer bonds may be left out.", "The remaining notes are on the crystal's structure and ground state.", "In a wide-gap oxide of Ti, V, Nb, Ta, Mo or W, the gap in r²SCAN is typically 0 to 15% below the measured edge of absorption, by our tests."], "caution": "Some of these results are doubtful; see the notes after them.", "structure": {"cell": {"a": 6.772, "b": 11.962, "c": 17.936}, "sites": [["Na", "16f", 0.0077, 0.0588, 0.1536], ["Lu", "8d", 0.25, 0.3207, 0], ["Mo", "8e", 0, 0.25, 0.3239], ["P", "8d", 0.25, 0.0676, 0], ["O", "16f", 0.0387, 0.1296, 0.7701], ["O", "16f", 0.0728, 0.1482, 0.0069], ["O", "16f", 0.214, 0.2278, 0.3802], ["O", "16f", 0.2402, 0.009, 0.5684]], "relaxed_in": "r²SCAN", "starting_structure": "a calculated one from the Materials Project"}, "values": {"host_band_gap_eV": 8.19, "stable_charges": [0, -1], "further_charges_may_be_stable": true, "transition_levels": [{"charges": "0/-1", "above_valence_band_eV": 3.02, "below_conduction_band_eV": 5.17}]}, "ground_state": {"method": "r²SCAN", "program": "our DFT code", "energy_above_hull_meV_per_atom": 19, "magnetic_order": "none"}, "notes_on_the_results": {"notes": ["As the Fermi level rises through the gap, the defect's charge goes from 0 to −1. (0/−1) lies 3.02 eV above the valence-band top and 5.17 eV below the conduction-band bottom. No positive state was found to be stable in the gap (but no starting structure put a second hole into the first one's distortion).", "Counting from the valence-band top, the study from r²SCAN's energies, in HSE06's gap of 5.7 eV, has (0/−1) at 2.05 eV. That puts (0/−1) 3.67 eV below HSE06's conduction-band bottom. That study's energy at a charge of 0 isn't plain r²SCAN's, whose self-interaction tends to spread a carrier. The trapped hole's energy is taken from its orbital, as calculated in the same structure without that carrier.", "At a charge of −1, it has 8 O at 2.15 to 2.47 Å, where Lu had 8 O at 2.22 to 2.39 Å. At a charge of 0, with one unpaired electron and 75% of the atoms' spin on one O, it has 7 O at 2.05 to 2.25 Å, where Lu had 8 O at 2.22 to 2.39 Å (of which 1 O is now 3.19 Å away), and 2 Na atoms have moved 0.7 Å off their sites.", "At a charge of 0, DD-RSH-CAM leaves a force of 2.3 eV/Å, net of any in the perfect cell, on an atom, so that state might gain up to some tenths of an eV by relaxing. With self-interaction taken out, the study in r²SCAN traps a hole 2.05 eV from the valence-band top, at a charge of 0. Methods can differ by half an eV or more on such a carrier, even on one structure."]}, "run_times": {"this_property": ["Our DFT code, r²SCAN DFPT permittivity and Born charges with their ground state (52 atoms, 16 k-points, further k-points of its own for the field's response): 52 s on 16 vCPUs (Intel Xeon).", "Our DFT code, RPA@r²SCAN dielectric matrix at one q-point with its ground state (52 atoms, 3 k-points, 3,031 empty bands, 100 eV screening cutoff): 9.0 min on 16 vCPUs (Intel Xeon).", "Our DFT code, DD-RSH-CAM single point (52 atoms, 16 k-points): 3.3 min on 32 vCPUs (AMD EPYC).", "Our DFT code, DD-RSH-CAM's screened stand-in single point with band energies (52 atoms, 16 k-points, bands at 2 k-points): 3.8 min on 32 vCPUs (AMD EPYC).", "Our DFT code, r²SCAN single point (52 atoms, 16 k-points): 37 s on 4 vCPUs (Intel Xeon).", "Our DFT code, HSE06 single point with band energies (52 atoms, 16 k-points, bands at 2 k-points): 4.6 min on 32 vCPUs (Intel Xeon).", "Our DFT code, r²SCAN single point with band energies (52 atoms, 45 k-points, bands at 4 k-points): 22 s on 16 vCPUs (Intel Xeon).", "Our DFT code, r²SCAN DFPT Γ-point phonons, permittivity and Born charges with their ground state (52 atoms, 16 k-points, further k-points of its own for the field's response): 9.2 min on 16 vCPUs (Intel Xeon).", "pydefect, finite-size charge corrections, 17 runs: 2 to 4 s each on 4 vCPUs, summing to 45 s.", "Its runs, timed or not, include those on the perfect crystal, and the semilocal search for the defect's structures."]}}